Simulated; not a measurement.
{"formula": "BiCuSnS4", "space_group": "Imma", "property": "lattice thermal conductivity", "of": {"temperature_K": 300}, "method": {"name": "the phonons' Boltzmann equation with three-phonon, four-phonon and isotope scattering but none by electrons, and wave-like tunnelling between branches, on forces from r²SCAN", "program": "The DFT code, phono3py 4.13 and FourPhonon 1.3, with our own scripts for the force constants", "known_error": "In our test of r²SCAN near 300 K on 7 crystals with such strongly damped phonons, it was typically a factor of 1.4 from the measured value, and mostly too low. None of those was a metal or a magnet, or held hydrogen."}, "notes": ["The crystal is taken as perfectly ordered, and any mixing of its elements on one kind of site, as in a solid solution, would usually lower the conductivity, and greatly if their masses differ widely.", "The conductivity is a mean over directions, for the perfect lattice as it is at 0 K, whether or not that survives to this temperature.", "The force constants were fitted to the forces in 100 randomly displaced supercells, without the long-range forces of Born charges, which need a gap.", "In r²SCAN the crystal has no gap, or one of under 0.1 eV. Heat that electrons carry, which is most of a good metal's, is left out, and so is their scattering of phonons. In our test, InAs, InSb and black phosphorus, whose calculated gaps are under 0.1 eV, came within 13% of their measured conductivities. Cu, TiC and θ-TaN came within 15% of the lattice's part in published calculations that have that scattering, but W was 4 times as high. Al was about 2 to 3.5 times as high as published even without it. TiN, HfN, TaC and NbC, which were checked for their high values, were 4 to 9 times as high as published lattice parts.", "The strongest bonds set the cubic forces' share, which says little of a loosely held atom.", "The carriers' medians are weighted by the heat that each mode carries, and that of the free path needn't be the product of the other two. These medians follow whichever modes still carry the heat, so more scattering can raise them.", "Branches are counted from the lowest at each wavevector.", "The phonons' mesh has 630 wavevectors, and a listed mode's share of the heat is that of all its equivalent wavevectors together. The modes nearest Γ also stand for the longer waves that the mesh misses, so their shares, and those of the lowest frequencies, depend on the mesh.", "Tunnelling between branches is in the conductivity, and is left out of the shares of the heat and of the medians.", "The heat capacity and the diffusivity too are the vibrations' alone.", "The supercells' electrons are smeared by 0.2 eV, which weakens any anomaly that comes from the Fermi surface.", "Wavevectors q are in the reciprocal axes of the conventional cell.", "The vibrations are calculated without spin–orbit coupling, which can shift them with such heavy atoms.", "The remaining notes are on the crystal's structure and ground state.", "r²SCAN puts Cu's and Ag's filled d levels too high, so such a compound's gap is typically 0.6 to 1.1 eV too narrow, and can close."], "caution": "Some of these results are doubtful; see the notes after them.", "values": {"conductivity_W_per_m_K": 1.6, "conductivity_by_axis_W_per_m_K": {"a": 1.6, "b": 1.6, "c": 1.6}, "isotopically_pure_conductivity_W_per_m_K": 1.6, "conductivity_in_100_nm_grains_W_per_m_K": 1.1, "conductivity_by_axis_within_one_100_nm_grain_W_per_m_K": {"a": 1.1, "b": 1.1, "c": 1.1}, "frequency_below_which_heat_is_carried_in_100_nm_grains_cm-1": {"50%": 35, "90%": 171}, "percent_of_heat_by_the_lowest_three_branches_in_100_nm_grains": 67, "lattice_thermal_diffusivity_mm2_per_s": 0.94, "isochoric_heat_capacity_MJ_per_m3_K": 1.71, "heat_carriers": {"median_free_path_nm": 45, "median_speed_km_per_s": 1.9, "median_lifetime_ps": 21, "percent_of_heat_capacity_that_carries_half_the_heat": 0.4}, "frequency_below_which_heat_is_carried_cm-1": {"50%": 28, "90%": 99}, "percent_of_heat_by_frequency_cm-1": {"0 to 20": 37, "20 to 40": 37, "40 to 60": 11, "60 to 80": 2, "80 to 100": 3, "100 to 120": 1, "120 to 140": 0, "140 to 160": 1, "160 to 180": 2, "180 to 200": 1, "over 200": 4}, "percent_of_heat_by_branch": {"1": 30, "2": 39, "3": 9, "4": 3, "5": 2, "6": 3, "7 to 42": 14}, "modes_that_carry_the_most_heat": [{"branch": 2, "at": "q = (0, 1/7, 0)", "equivalent_wavevectors": 2, "frequency_cm-1": 15, "speed_km_per_s": 2.4, "lifetime_ps": 120, "percent_of_heat": 4.4}, {"branch": 2, "at": "q = (0, 0, 1/5)", "equivalent_wavevectors": 2, "frequency_cm-1": 15, "speed_km_per_s": 2.3, "lifetime_ps": 130, "percent_of_heat": 4.3}, {"branch": 1, "at": "q = (1/9, 0, 0)", "equivalent_wavevectors": 2, "frequency_cm-1": 10, "speed_km_per_s": 1.9, "lifetime_ps": 210, "percent_of_heat": 3.5}, {"branch": 2, "at": "q = (1/9, 1/7, 0)", "equivalent_wavevectors": 4, "frequency_cm-1": 19, "speed_km_per_s": 2.2, "lifetime_ps": 69, "percent_of_heat": 3.3}, {"branch": 1, "at": "q = (1/9, 1/7, 1/5)", "equivalent_wavevectors": 8, "frequency_cm-1": 19, "speed_km_per_s": 1.9, "lifetime_ps": 53, "percent_of_heat": 3.3}, {"branch": 2, "at": "q = (1/9, 0, 1/5)", "equivalent_wavevectors": 4, "frequency_cm-1": 17, "speed_km_per_s": 2.1, "lifetime_ps": 76, "percent_of_heat": 3.2}, {"branch": 2, "at": "q = (0, 1/7, 1/5)", "equivalent_wavevectors": 4, "frequency_cm-1": 18, "speed_km_per_s": 1.9, "lifetime_ps": 81, "percent_of_heat": 3.0}, {"branch": 1, "at": "q = (0, 1/7, 0)", "equivalent_wavevectors": 2, "frequency_cm-1": 12, "speed_km_per_s": 1.8, "lifetime_ps": 130, "percent_of_heat": 2.7}], "heat_capacity_weighted_anharmonic_linewidth_percent_of_frequency": 6.7, "cubic_forces_at_classical_thermal_displacements_percent_of_harmonic": 20, "four_phonon_percent_of_heat_carrying_phonons_scattering": 11, "tunnelling_percent_of_conductivity": 16}, "structure": {"cell": {"a": 7.62, "b": 7.738, "c": 10.723}, "sites": [["Bi", "4c", 0.25, 0.25, 0.25], ["Cu", "4e", 0, 0.25, 0.6331], ["Sn", "4a", 0, 0, 0], ["S", "8h", 0, 0.0107, 0.7598], ["S", "8i", 0.239, 0.25, 0.9893]], "relaxed_in": "r²SCAN", "starting_structure": "a calculated one from the Alexandria database"}, "ground_state": {"method": "r²SCAN", "program": "dft", "energy_above_hull_meV_per_atom": 57, "magnetic_order": "none"}, "notes_on_the_results": {"notes": ["The conductivity would be 12% higher without four-phonon scattering, and unchanged in the relaxation-time approximation.", "Our own correction for the longest sound waves, which phono3py's mesh samples poorly, gives 15% of the conductivity.", "The grains' walls are taken to scatter every phonon. The conductivity in grains includes 0.25 W/(m K) of tunnelling, which was calculated again with the walls' scattering added to the modes' widths. The values by axis within one grain include tunnelling.", "Tunnelling isn't calculated again for the mean values without four-phonon scattering and with one isotope of each element, but is held at 0.25 W/(m K).", "By the fitted force constants, the lowest optical mode at Γ is 36 cm⁻¹, with 76% of its kinetic energy on Bi and 16% on Sn; and the lowest mode of the waves that double the cell, at q = (0, 1/2, 1/2), is 30 cm⁻¹, with 83% of its kinetic energy on Bi and 12% on S. Under 40 cm⁻¹ the fit can be off by tens of cm⁻¹, and can hide a weak instability. A mode can be low because its atoms are heavy, so these shares needn't show which atom is held most loosely.", "At 300 K its phonons are strongly damped. Heat then also shifts their frequencies, which is left out, and can change the value by a third or more.", "A separate calculation of its harmonic spectrum, by frozen waves, found no imaginary mode at its own wavevectors.", "The remaining notes are on the crystal's structure and ground state.", "Spin–orbit coupling takes the ground state's density of states at the Fermi level from 0.03 to 0.09 per eV per atom."]}, "run_times": {"this_property": ["Drawing of randomly displaced supercells: 1 s on 4 vCPUs (AMD EPYC).", "r²SCAN single point, 104 runs: from 18 s (42 atoms, 32 k-points) to 98 s (70 atoms, 36 k-points) on 16 vCPUs (AMD EPYC), summing to 63 min.", "phono3py and FourPhonon, phonon Boltzmann transport with three-phonon scattering and randomly sampled four-phonon processes, after a fit of force constants to given forces (14 atoms, 630 three-phonon q-points): 4.3 min on 16 vCPUs (AMD EPYC).", "Together these used 18 vCPU-hours."]}}